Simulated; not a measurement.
{"formula": "Pd4Au5", "space_group": "Immm", "property": "relaxed structure and formation energy", "method": {"name": "r²SCAN", "program": "dft", "known_error": "On alloys and other crystals with few anions or none in our tests, it missed measured formation enthalpies by 0.05 eV per atom and volumes by 1.5% on average. Its competing phases and elements may have used any of our builds. Put on one zero, their energies agreed within 0.13 meV per atom in nine of ten, but about one magnetic run in fifty ended in another state."}, "notes": ["A learned potential took the relaxation's first steps, and DFT finished it. No distortion of lower symmetry was looked for, except any that an order of spins or orbitals brings, so the crystal may be unstable against one.", "The values with spin–orbit coupling rest on a further run, with no atom moved. All the others leave it out.", "The hull is built from a list of measured and predicted phases of these elements, in the same method. Most of those were relaxed by a learned potential and then loosely by DFT, which in a few left the potential's cell as it was.", "In our tests the cohesive energies of 22 transition metals missed by 0.4 eV per atom on average, and a compound carries its elements' errors in proportion.", "The states at the Fermi level are averaged over about 0.1 eV.", "A label such as Au1 counts that element's sites, in the structure's order.", "The formation energy is relative to fcc Pd (ferromagnetic in r²SCAN, unlike the real metal; the moments lower that metal by about 10 meV per Pd atom) and fcc Au."], "structure": {"cell": {"a": 2.873, "b": 8.562, "c": 11.944}, "sites": [["Pd", "8l", 0, 0.3323, 0.3329], ["Au", "2a", 0, 0, 0], ["Au", "4g", 0, 0.3311, 0], ["Au", "4i", 0, 0, 0.3278]], "relaxed_in": "r²SCAN", "before_relaxation": {"source": "a calculated one from the Alexandria database", "space_group": "Immm", "cell": {"a": 2.881, "b": 8.64, "c": 12.159}, "sites": [["Pd", "8l", 0, 0.3323, 0.3327], ["Au", "2a", 0, 0, 0], ["Au", "4g", 0, 0.3311, 0], ["Au", "4i", 0, 0, 0.328]]}}, "values": {"formation_energy_eV_per_atom": -0.087, "energy_above_hull_meV_per_atom": 22, "cohesive_energy_eV_per_atom": 3.81, "band_gap_eV": 0.0, "states_at_fermi_level_per_eV_per_atom": 0.43, "unenhanced_sommerfeld_coefficient_mJ_per_K2_per_mol_of_atoms": 1.02, "density_g_per_cm3": 15.94, "volume_Å3_per_atom": 16.32, "magnetic_order": "none", "formation_energy_with_spin_orbit_eV_per_atom": -0.096, "band_gap_with_spin_orbit_eV": 0.0, "states_at_fermi_level_with_spin_orbit_per_eV_per_atom": 0.45, "dimensions_of_bonding": 3, "is_polar": false, "nearest_neighbours_Å": {"Pd–Au": 2.79, "Au–Au": 2.84}, "neighbours": {"Pd": "7 Au (2 at 2.79, 2 at 2.83 and 3 at 2.85 Å) and 5 Pd (2 at 2.82 and 3 at 2.87 Å) [cuboctahedron]", "Au1": "4 Au (2 at 2.84 and 2 at 2.87 Å) and 8 Pd at 2.85 Å [cuboctahedron]", "Au2": "4 Pd at 2.83 Å and 8 Au at 2.84 to 2.90 Å [cuboctahedron]", "Au3": "6 Pd (4 at 2.79 and 2 at 2.85 Å) and 6 Au (2 at 2.87 and 4 at 2.90 Å) [cuboctahedron]"}, "lowest_mixture_of_other_formulas": [{"formula": "PdAu", "space_group": "I4_1/amd", "share_of_atoms": 0.593, "formation_energy_eV_per_atom": -0.111, "structure_is_from": "our own calculations"}, {"formula": "Pd4Au7", "space_group": "P-1", "share_of_atoms": 0.407, "formation_energy_eV_per_atom": -0.107, "structure_is_by_analogy": true}], "energy_above_that_mixture_meV_per_atom": 22}, "notes_on_the_results": {"notes": ["Another structure of this formula, one from OQMD in space group I4/mmm, lies 13 meV per atom below the crystal. That structure has a formation energy of −0.100 eV per atom and 16.3 Å³ per atom, and is listed with 9 atoms in its primitive cell. On its own mesh of k-points, that structure's gap is zero in r²SCAN.", "No lower state came from starting with parallel or opposed spins."]}, "run_times": {"relaxation_and_ground_state": ["The learned potential PET-MAD, first guess at the structure, which DFT may not use (9 atoms): 13 s on 4 vCPUs (AMD EPYC).", "r²SCAN single point, 9 runs (9 atoms): from 16 s (192 k-points, light settings) to 41 s (192 k-points, spin-polarised, light settings) on 4 vCPUs (Intel Xeon), summing to 4.3 min.", "r²SCAN single point, 2 runs (18 atoms, 96 k-points, spin-polarised, light settings): 21 s each on 16 vCPUs (Intel Xeon).", "r²SCAN relaxation, 2 runs (9 atoms): 17 s (576 k-points, 5 steps) and 19 s (324 k-points, 6 steps) on 16 vCPUs (Intel Xeon).", "r²SCAN single point with band energies (9 atoms, 375 k-points, bands at 259 k-points): 17 s on 16 vCPUs (Intel Xeon).", "r²SCAN single point with density of states (9 atoms, 144 k-points, 1,152-point k-mesh for the density of states): 8 s on 16 vCPUs (Intel Xeon).", "r²SCAN+SOC single point with density of states (9 atoms, 144 k-points, 1,152-point k-mesh for the density of states): 46 s on 16 vCPUs (Intel Xeon).", "Together these used 58 vCPU-minutes."]}}